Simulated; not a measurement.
{"formula": "SrLa3Al8", "space_group": "P3m1", "property": "optical response and colour of a metal", "method": {"name": "r²SCAN", "program": "dft", "known_error": "In our tests on 21 metals, its reflectance near 633 nm missed the measured one by 4 percentage points in the median, but by 19 to 28 in copper, TiN and AuAl₂, and in an earlier test by 38 in VN."}, "notes": ["The spectrum is that of independent particles, without local fields or spin–orbit coupling. The free electrons' damping isn't calculated, but taken as 0.1 eV. The transitions between bands are smeared by 0.1 eV, and their lifetimes, which would smooth peaks and dips, are left out.", "A reflectance is a flat surface's at normal incidence, and the colour is that of its mirror reflection in daylight. They and ε are means over polarisations. The film is free-standing and has that mean ε, and the sunlight is AM1.5G. The sphere is far smaller than the wavelength, and a value for a range is a mean over photon energy.", "r²SCAN misplaces the f levels of La, so the transitions from or to them are unreliable.", "The lowest plasmon is taken as the first energy at which ε₁ rises through zero with an ε₂ under 2, or under 5 if that zero is sharp. The strongest peak of energy loss can lie far higher. Over 8 eV ε₁ often grazes zero, so the plasmon can be many eV wide, and another zero could have counted. Its energy hasn't been tested against measurement."], "caution": "The crystal's structure or ground state is in some doubt; see the notes after the results.", "values": {"unscreened_plasma_energy_of_free_electrons_eV": 3.17, "least_unscreened_plasma_energy_over_polarisations_eV": 3.11, "polarisation_of_plasmon_and_onset": "none, as they are those of the mean ε", "lowest_plasmon_eV": 12.89, "interband_onset_eV": null, "reflectance_percent": {"450 nm": 63, "550 nm": 62, "633 nm": 61, "650 nm": 61}, "permittivity_at_633_nm": {"ε1": -3.9, "ε2": 27}, "interband_ε2": {"0.5 eV": 87, "0.75 eV": 52, "1 eV": 37, "1.25 eV": 32, "1.5 eV": 31, "2 eV": 26, "3 eV": 14, "5 eV": 7.1}, "plasmonic_quality_−ε1/ε2_at_633_nm": 0.15, "colour_CIELAB": {"L*": 83, "a*": -1, "b*": 0, "C*": 1}, "sunlight_absorbed_by_an_opaque_piece_percent": 36, "daylight_through_a_10_nm_film_percent": 17, "width_of_hyperbolic_range_eV": 0.0, "absorption_of_a_small_sphere_in_water_um2_per_um3": {"400 to 700 nm": 13, "700 to 1350 nm": 4.4}, "mean_interband_ε2_from_800_to_2500_nm": 43}, "structure": {"cell": {"a": 5.781, "c": 9.423}, "sites": [["Sr", "1a", 0, 0, 0], ["La", "1a", 0, 0, 0.3642], ["La", "1b", "1/3", "2/3", 0.5055], ["La", "1b", "1/3", "2/3", 0.8642], ["Al", "1c", "2/3", "1/3", 0.4308], ["Al", "1c", "2/3", "1/3", 0.9332], ["Al", "3d", 0.4957, 0.5043, 0.1859], ["Al", "3d", 0.8365, 0.1635, 0.6798]], "relaxed_in": "r²SCAN", "starting_structure": "a calculated one from the Alexandria database"}, "ground_state": {"method": "r²SCAN", "program": "dft", "energy_above_hull_meV_per_atom": 33, "magnetic_order": "none"}, "notes_on_the_results": {"notes": ["The free electrons' plasma energy is 3.17 eV (3.1 across c and 3.3 along c). With the transitions between bands, the lowest plasmon lies at 12.89 eV, where the mean ε₁ rises through zero and ε₂, with the free electrons' part, is 0.19.", "The mean ε₂ of the transitions between bands is already over 1 at 0.3 eV, the lowest energy that is looked at, so no onset is given. A clear window, in which it stays under 1 just above the plasmon, is looked for only where the plasmon lies under 5 eV.", "At 633 nm, depending on the polarisation, it reflects 60% across c and 63% along c, a contrast of 3 points.", "The absorption of a small sphere of it in water has no strong, clear peak between 0.5 and 5 eV, but rises to 73 μm² per μm³ by 5 eV. The sphere's plasmon needs ε₁ near −3.5 and a small ε₂.", "From 1.27 eV to 1.76 eV, ε₁ is negative for one polarisation and positive for another. But to count as hyperbolic it has to be larger in size than ε₂ in both, and no such range is 0.05 eV wide. Within that stretch it comes nearest at 1.48 eV, where ε is 1.8 + 30i across c and −6.8 + 33i along c.", "The remaining notes are on the crystal's structure and ground state.", "Another structure of this formula, one from Alexandria in space group R3m, lies 26 meV per atom below the crystal."]}, "run_times": {"this_property": ["r²SCAN single point with independent-particle optics (12 atoms, 288 k-points, 154 bands, k·p interpolation between the k-points): 2.2 min on 4 vCPUs (Intel Xeon)."]}}